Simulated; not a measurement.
{"formula": "Ta2Nb3B6", "space_group": "Cmmm", "property": "optical response and colour of a metal", "method": {"name": "r²SCAN", "program": "dft", "known_error": "In our tests on 21 metals, its reflectance near 633 nm missed the measured one by 4 percentage points in the median, but by 19 to 28 in copper, TiN and AuAl₂, and in an earlier test by 38 in VN."}, "notes": ["The spectrum is that of independent particles, without local fields or spin–orbit coupling. The free electrons' damping isn't calculated, but taken as 0.1 eV. The transitions between bands are smeared by 0.1 eV, and their lifetimes, which would smooth peaks and dips, are left out.", "A reflectance is a flat surface's at normal incidence, and the colour is that of its mirror reflection in daylight. They and ε are means over polarisations. The film is free-standing and has that mean ε, and the sunlight is AM1.5G. The sphere is far smaller than the wavelength, and a value for a range is a mean over photon energy.", "The lowest plasmon is taken as the first energy at which ε₁ rises through zero with an ε₂ under 2, or under 5 if that zero is sharp. The strongest peak of energy loss can lie far higher. Over 8 eV ε₁ often grazes zero, so the plasmon can be many eV wide, and another zero could have counted. Its energy hasn't been tested against measurement."], "values": {"unscreened_plasma_energy_of_free_electrons_eV": 5.11, "least_unscreened_plasma_energy_over_polarisations_eV": 4.86, "polarisation_of_plasmon_and_onset": "none, as they are those of the mean ε", "lowest_plasmon_eV": 23.36, "interband_onset_eV": null, "reflectance_percent": {"450 nm": 47, "550 nm": 52, "633 nm": 55, "650 nm": 56}, "permittivity_at_633_nm": {"ε1": -0.74, "ε2": 20}, "interband_ε2": {"0.5 eV": 66, "0.75 eV": 47, "1 eV": 33, "1.25 eV": 28, "1.5 eV": 25, "2 eV": 19, "3 eV": 15, "5 eV": 12}, "plasmonic_quality_−ε1/ε2_at_633_nm": 0.04, "colour_CIELAB": {"L*": 77, "a*": 1, "b*": 5, "C*": 5}, "sunlight_absorbed_by_an_opaque_piece_percent": 41, "daylight_through_a_10_nm_film_percent": 24, "width_of_hyperbolic_range_eV": 0.0, "absorption_of_a_small_sphere_in_water_um2_per_um3": {"400 to 700 nm": 14, "700 to 1350 nm": 5.1}, "mean_interband_ε2_from_800_to_2500_nm": 37}, "structure": {"cell": {"a": 3.15, "b": 22.741, "c": 3.297}, "sites": [["Ta", "4i", 0, 0.3055, 0], ["Nb", "2c", 0.5, 0, 0.5], ["Nb", "4j", 0, 0.1145, 0.5], ["B", "4i", 0, 0.0397, 0], ["B", "4i", 0, 0.4179, 0], ["B", "4j", 0, 0.2268, 0.5]], "relaxed_in": "r²SCAN", "starting_structure": "a calculated one from the Open Quantum Materials Database"}, "ground_state": {"method": "r²SCAN", "program": "dft", "energy_above_hull_meV_per_atom": 1, "magnetic_order": "none"}, "notes_on_the_results": {"notes": ["The free electrons' plasma energy is 5.11 eV (5.3 along a, 5.2 along b and 4.9 along c). The mean ε₁ first rises through zero at 2.06 eV, but with an ε₂ of 19 that is too damped to count as a plasmon. The lowest zero that is sharp, or has little loss, is the plasmon at 23.36 eV.", "The mean ε₂ of the transitions between bands is already over 1 at 0.3 eV, the lowest energy that is looked at, so no onset is given. A clear window, in which it stays under 1 just above the plasmon, is looked for only where the plasmon lies under 5 eV.", "At 633 nm, by axis, ε is −3.9 + 18i along a, −0.35 + 23i along b and 2.0 + 20i along c. Depending on the polarisation, it reflects 56% along a, 56% along b and 52% along c, a contrast of 4 points.", "The absorption of a small sphere of it in water has no strong, clear peak between 0.5 and 5 eV, but rises to 40 μm² per μm³ by 5 eV. The sphere's plasmon needs ε₁ near −3.5 and a small ε₂.", "From 5.26 eV to 7.01 eV, ε₁ is negative for one polarisation and positive for another, and that is the widest of several such stretches. But to count as hyperbolic it has to be larger in size than ε₂ in both, and no such range is 0.05 eV wide. Within that stretch it comes nearest at 5.98 eV, where ε is 1.9 + 10i along a, 0.68 + 10i along b and −2.1 + 11i along c."]}, "run_times": {"this_property": ["r²SCAN single point with independent-particle optics (11 atoms, 630 k-points, 65 empty bands): 35 min on 4 vCPUs (AMD EPYC)."]}}